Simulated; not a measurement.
{"title": "Selective deposition: Ru(tmm)(CO)₃ [tricarbonyl(trimethylenemethane)ruthenium] on a layer of the inhibitor MeSO₃H [methanesulfonic acid] on methylated amorphous SiO₂ (a model of SiOCH), with 2.8 Si–CH₃ and 1.4 OH per nm²", "layer": {"each_molecule_binds_by": "MeSO₃H + OH* → CH₃SO₃* + H₂O", "molecules_in_the_full_cell": 1, "molecules_per_nm2": 0.7, "note": "The layer is taken as given here, whether or not it would form and last at a process's temperature."}, "notation": "A star marks what is bound to the surface, and an inhibitor's group is written as its formula in square brackets.", "series": [{"series": "Selective deposition: Ru(tmm)(CO)₃ [tricarbonyl(trimethylenemethane)ruthenium] on a layer of MeSO₃H [methanesulfonic acid] on each surface", "what_changes": "the surface"}, {"series": "Selective deposition: each precursor on a layer of MeSO₃H [methanesulfonic acid] on methylated amorphous SiO₂ (a model of SiOCH), with 2.8 Si–CH₃ and 1.4 OH per nm²", "what_changes": "the precursor"}, {"series": "Selective deposition: Ru(tmm)(CO)₃ [tricarbonyl(trimethylenemethane)ruthenium] on a layer of each inhibitor on methylated amorphous SiO₂ (a model of SiOCH), with 2.8 Si–CH₃ and 1.4 OH per nm²", "what_changes": "the inhibitor"}], "method": {"slab": "The slab was cut from a glass that the learned potential PET-MAD-S 1.6 quenched from the melt, and that r²SCAN+rVV10 relaxed to zero stress. Its lower part is held, and the cut bonds there are capped with H or OH. That potential chose which silanols to condense, and CH₃ then took the place of four of the six OH that were left. One OH lies in the open, and the other is sheltered, on a Si that also bears a CH₃. r²SCAN+rVV10 relaxed that, and found none of a learned potential's annealed forms lower. Learned potentials proposed the layer's packing. For this record DFT relaxed all but the 34 held atoms of the slab's 115 (Si₂₉C₅H₂₂SO₅₈), in a periodic cell of 12.05 by 12.04 Å at 91° (1.45 nm²) that is 30 Å high.", "dft": "Plane-wave PAW DFT, with a cutoff of 540 eV (around which the plane waves fade out), the Γ point alone, Gaussian smearing of 0.01 eV and a dipole correction. Each gas is one molecule in a box, at the same cutoff. Structures were converged on r²SCAN+rVV10's own forces, to 0.05 eV/Å, or at worst 0.1, unless a doubt says otherwise, by our optimiser, in which a learned potential only chooses the next point. Each energy is then a single point with a search for lower electronic states, magnetic ones included. The values in HSE06-D3(BJ), optB88-vdW, rev-vdW-DF2 and ωB97M-V are such single points on r²SCAN+rVV10's structures, and not those methods' own minima or saddles.", "search": "The structures were proposed by the potential PET-MAD (PET-MAD-S 1.6, learned from r²SCAN without spin), with D3(BJ) added. For binding, the whole precursor was dropped on the layer from up to 32 starts, and the lowest were briefly annealed with the layer. A reaction's own start counts as bound too, unless the potential's way in to it has a hump that would hinder it. A lower start behind such a hump is noted, or listed as a reaction if it binds by over 1.8 eV. Each search's energies count from the lowest, in DFT, of a few forms of the layer alone, among them any lower one that it had itself made. These reactions were searched, unless a note says otherwise: the sort that is fastest on the clean face and up to two others, at the roomiest places that the layer leaves, and the likeliest of a few sorts of attack on the inhibitor. For each, the precursor was lowered into the layer from up to 32 starts, held with its bonds half made, and annealed. The lowest structures were climbed to saddles, or scanned along those bonds. Where the top was low, the precursor was also drawn back out by stages, to look for a higher point on its way in. DFT then converged the best path's top and its products, but didn't follow the path between them. A saddle has a negative curvature in DFT along the reacting bonds, and may have soft unstable motions besides. Where none was reached, the top is a structure that springs held, without the springs' energy, which can lie above or below the true saddle. Where the way in has a top too, the values are for the one whose free energy at 500 K is estimated to be higher, and each rate takes whichever is higher by its own method and temperature. A second learned potential also annealed some of the best structures, and its structure is used where DFT found that clearly lower. A lower pose or path, or another reaction altogether, may exist.", "states": "All of these are r²SCAN+rVV10's, unless a key names another method. An atom's number is its place in the cell, and a bonded neighbour is any atom within about 1.3 times the sum of the covalent radii, which at a saddle can be a mere contact. Energies count from the surface before the step, with any arriving gas far away. A slab's gap and edges are those of the whole thin slab at its k-points, surface states and underside included, so they aren't the material's own. The dipole is the whole cell's, and is positive where its positive end is on top. The room above a site is the mean distance to the inhibitors' nearest heavy atom from points 1.5, 3 and 4.5 Å above it, each counted up to 6 Å. Positions are those of the precursor and the atoms that hold it, with the vacuum along +z.", "rates": "Rates are by transition-state theory, from each named method's energies on r²SCAN+rVV10's structures, with a value for each temperature. The spread is the range of the methods' logarithms. rev-vdW-DF2 and optB88-vdW are close kin, so their agreement shows little. Gases are ideal, with their translation, rigid rotation, symmetry number and spin. Estimated vibrations come from a rule of ours, which turns a gas's rigid motions into soft vibrations and is fitted to calculated ones, so their prefactors are only typical ones. On 919 calculated states, most of them outside that fit, it misses the free energy's thermal part by 12% on average (about 13-fold in a rate at 280 °C), and by far more with bulky ligands, so it's shifted to match a like calculated state where there is one. For a bulky precursor that is bonded or reacting on an insulator's layer, that shift instead comes from fits of ours to how tightly its structure is held, made on about 4,000 calculated states. With each face left out in turn, they miss those states' thermal part by 5% on average (about threefold in a rate at 250 °C). They're less sure in the most crowded states, and at a top that is no saddle. Every site is taken to cover 0.2 nm², to match the calculated one, to ignore its neighbours and to trap each molecule that strikes it while it's empty. Desorption follows from that by detailed balance. “At once” marks a constant over kT/h, about 10¹³ s⁻¹, where this theory fails and no spread is given. A reaction's rate is how fast an unreacted site is converted for good, if that were its only reaction. A product can fall back until its by-product leaves, or until a further step uses it up, which is assumed to take a second. Only the time that a site spends unreacted is counted, so a rate can exceed that step's. The rate includes the wait for a molecule, so it can't exceed the collisions, and methods that all reach that limit may still differ on the barrier. Tunnelling, other conformers and a weakly bound molecule's free gliding are left out, so the spread isn't the whole error. These are single steps on an ideal face, and not rates of growth."}, "known_errors": ["This method's transition states missed our check against measurements: r²SCAN+rVV10 put 18 of 19, mostly of small molecules on silicon and metals, lower against the gas than experiments do, and was off by 0.38 eV on average (76% of their mean size, or 3.7 decades in a rate at 250 °C), and rev-vdW-DF2 by 0.30 eV (59%). A second check judged r²SCAN+rVV10's mean errors by pass marks that we fixed beforehand. Its measurements are mostly of small molecules, and its desorptions mostly of weakly bound ones, near 200 K. The 55 free-energy barriers to desorption from metals were 22% off, mostly too high, which passes, but is no better than guessing one value for all (rev-vdW-DF2 was 30% off, mostly too low, and misses). Without Au and Ag r²SCAN+rVV10's error is 32%, which would miss. The 31 on bare oxides and graphite were 18% off, which passes (rev-vdW-DF2 was 29% off, and misses). The 20 prefactors of desorption were 1.5 decades off, mostly too high, which only just passes, but is no better than guessing one value for all. The 16 free-energy barriers to a first reaction on metals were 26% off, mostly too low, which misses (rev-vdW-DF2 was 26% off, mostly too low, and misses). The 14 free-energy barriers to a layer's decomposition on metals were 51% off, mostly too high, which misses, and is no better than guessing one value for all (rev-vdW-DF2 was 50% off, and misses). The worst was four times too high, in a perfect layer that left its fragments no free site, and 3 more layers gave no value. The 10 chances that a precursor reacts at a collision were 4.2 decades off, too high in 8, which misses, and is no better than guessing one value for all (rev-vdW-DF2 was 4.0 decades off, too high in 8, and misses). About half of those references are our estimates from the dose that saturates a face, whereas the calculation is for its best site. The 12 chances that H₂ or CH₄ reacts at a collision with a metal were 1.6 decades off, too high in 12, which passes (rev-vdW-DF2 was 1.0 decades off, too high in 10, and passes). The 43 full layers' densities were 27% off, which misses. On metals the outcome was right for 42 of 43 molecules that react on heating, and 18 of 27 that leave whole, which misses. Another 5 of its slowest cases hadn't ended. No rate was checked for a precursor of Mo, Ru or Hf, on a native oxide, or for any precursor on a layer.", "The layer is one packing in a small periodic cell, on an ideal slab, and a missing molecule repeats in every cell. A real layer has a range of gaps, and boundaries and dirt, and can spread aside to make room. A co-reactant can also change it, as by hydrolysing a silane's remaining ligands. So these numbers don't say whether a real film grows. No barrier in a layer has been checked against a measurement.", "Forty cases on layers were searched again, from another seed and with twice the effort. In r²SCAN+rVV10, 76 bound states moved by 0.06 eV on average (5% of the binding), and three were lower by 0.2 to 0.9 eV. 126 reactions' tops moved by 0.15 eV (13% of their mean distance from the gas's level): 12 were lower by 0.2 to 1.3 eV, and 14 higher by 0.2 to 1.0. So the fastest rate at 250 °C moved over a hundredfold on 17 of 75 faces. Both searches share their potentials and their rules for sites, and can miss the same path.", "Outside the rates, energies are electronic ones, extrapolated to no smearing, with no zero-point, thermal or entropy terms and no spin–orbit coupling. They hold for this slab and coverage, and the slab's size wasn't varied for this case.", "These are calculated steps on ideal slabs, and no forecast of whether or where a film grows, even where the methods agree. A rule that we built on such steps called 22 of 50 published cases of selective deposition rightly (44%), where always saying “no selectivity” gets 25.", "The SiOCH slab may not be in its lowest form. "], "doubts": ["This is one patch of 1.5 nm² of one glass, whose sites differ from each other and from other patches'. It has strained small rings, and hollows about 5 Å deep. Its methyls are all on top, where a real low-k film also has them inside, and often pores."], "on_the_full_layer": {"the_layer_alone": {"room_above_the_roomiest_site_Å": 6.0, "gap_eV": {"r²SCAN+rVV10": 6.4, "HSE06-D3(BJ)": 7.43}, "band_edges_from_the_vacuum_eV": {"r²SCAN+rVV10": {"highest_filled": -7.73, "lowest_empty": -1.33}, "HSE06-D3(BJ)": {"highest_filled": -8.56, "lowest_empty": -1.13}}, "dipole_e_Å": -0.08}, "binding": {"value": {"quantity": "adsorption energy of the whole precursor, which is negative where it binds", "eV": {"r²SCAN+rVV10": -0.48, "HSE06-D3(BJ)": -0.57, "optB88-vdW": -0.65, "rev-vdW-DF2": -0.41, "ωB97M-V": -0.52}, "agreement": "The slab's 5 methods with dispersion agree on the sign, and span 0.24 eV, or 50% of r²SCAN+rVV10's value."}, "held_by": "no bond or hydrogen bond, going by distances", "shortest_distances_Å": {"its H to the face's Si": 2.92}, "height_of_its_Ru_above_the_undisturbed_layer's_highest_heavy_atom_Å": 0.9, "bader_charge_of_the_bound_molecule_e": 0.0}, "reactions": [{"sort": "addition of the face's O–H to its tmm ligand and its Ru", "equation": "O–H* + Ru(tmm)(CO)₃ → O–Ru(CO)₃(tmm·H)*"}, {"sort": "loss of its CO to the gas", "equation": "Ru(tmm)(CO)₃ → Ru(tmm)(CO)₂* + CO", "outcome": "DFT converged a saddle, which in the learned potential leads from the whole precursor to the products. On the way in between the inhibitors, the potential found no hump that lay above both its own top of the reaction and a level 1.1 eV under the gas.", "values": [{"quantity": "energy of the saddle, from the layer and the gas apart", "eV": {"r²SCAN+rVV10": 1.35, "HSE06-D3(BJ)": 1.26, "optB88-vdW": 1.09, "rev-vdW-DF2": 1.43, "ωB97M-V": 1.05}, "agreement": "The slab's 5 methods with dispersion agree on the sign, and span 0.38 eV, or 28% of r²SCAN+rVV10's value."}, {"quantity": "barrier, from the bound precursor to the saddle", "eV": {"r²SCAN+rVV10": 1.82, "HSE06-D3(BJ)": 1.83, "optB88-vdW": 1.73, "rev-vdW-DF2": 1.84, "ωB97M-V": 1.58}, "agreement": "The slab's 5 methods with dispersion span 0.26 eV, or 14% of r²SCAN+rVV10's value."}, {"quantity": "that top less the same reaction's on the clean face, each from its own reactants apart, in its own cell and at its own best site, which needn't be the same one", "eV": {"r²SCAN+rVV10": 0.15, "HSE06-D3(BJ)": 0.11, "optB88-vdW": 0.14, "rev-vdW-DF2": 0.22, "ωB97M-V": -0.06}, "agreement": "The slab's 5 methods with dispersion disagree on the sign, and span 0.28 eV, or 187% of r²SCAN+rVV10's value."}, {"quantity": "reaction energy with all the products on the surface, from the layer and the gas apart", "eV": {"r²SCAN+rVV10": 1.16, "HSE06-D3(BJ)": 1.01, "optB88-vdW": 0.87, "rev-vdW-DF2": 1.26, "ωB97M-V": 0.73}, "agreement": "The slab's 5 methods with dispersion agree on the sign, and span 0.53 eV, or 46% of r²SCAN+rVV10's value."}, {"quantity": "reaction energy with its last product in the gas, from the layer and the gas apart", "eV": {"r²SCAN+rVV10": 1.38, "HSE06-D3(BJ)": 1.27, "optB88-vdW": 1.18, "rev-vdW-DF2": 1.45, "ωB97M-V": 0.97}, "agreement": "The slab's 5 methods with dispersion agree on the sign, and span 0.48 eV, or 35% of r²SCAN+rVV10's value."}], "states": [{"state": "the reaction's top", "energy_eV": 1.35, "lengths_Å": {"Ru116–O76": 2.83, "Ru116–C127": 2.88}, "height_of_its_Ru_above_the_undisturbed_layer's_highest_heavy_atom_Å": 0.4, "bonded_neighbours_Å": {"O76": "Si67 1.61, Si69 1.63", "Ru116": "C131 1.88, C129 1.89, C118 2.07, C120 2.12, C117 2.26, C119 2.29", "C127": "O128 1.13"}, "bader_charges_e": {"O76": -1.67, "Ru116": 0.86, "C127": 1.15}, "gap_eV": {"r²SCAN+rVV10": 3.03, "HSE06-D3(BJ)": 3.95}, "dipole_e_Å": -0.28}, {"state": "the products on the surface", "energy_eV": 1.16, "lengths_Å": {"Ru116–O76": 2.46, "Ru116–C127": 5.98}, "height_of_its_Ru_above_the_undisturbed_layer's_highest_heavy_atom_Å": 0.1, "bonded_neighbours_Å": {"O76": "Si67 1.63, Si69 1.64", "Ru116": "C131 1.87, C129 1.90, C118 2.06, C120 2.13, C119 2.25, C117 2.27", "C127": "O128 1.13"}, "bader_charges_e": {"O76": -1.66, "Ru116": 0.87, "C127": 1.22}, "gap_eV": {"r²SCAN+rVV10": 3.63, "HSE06-D3(BJ)": 4.58}, "dipole_e_Å": -0.43}, {"state": "the surface without what leaves", "energy_eV": 1.38, "lengths_Å": {"Ru116–O76": 2.47}, "height_of_its_Ru_above_the_undisturbed_layer's_highest_heavy_atom_Å": 0.1, "bonded_neighbours_Å": {"O76": "Si67 1.63, Si69 1.64", "Ru116": "C131 1.87, C129 1.90, C118 2.06, C120 2.13, C119 2.25, C117 2.27"}, "bader_charges_e": {"O76": -1.66, "Ru116": 0.87}, "gap_eV": {"r²SCAN+rVV10": 3.63, "HSE06-D3(BJ)": 4.57}, "dipole_e_Å": -0.43}], "positions_Å": {"the reaction's top": "Si67 3.36 10.26 13.96; Si69 5.96 11.27 14.40; O76 4.53 10.72 14.96; Ru116 4.23 10.74 17.77; C117 6.24 11.56 18.42; C118 5.58 10.70 19.34; C119 5.51 9.31 19.02; C120 4.33 11.24 19.83; H121 6.22 12.62 18.62; H122 7.10 11.19 17.87; H123 4.93 8.65 19.66; H124 6.32 8.86 18.47; H125 3.71 10.62 20.47; H126 4.27 12.31 20.03; C127 4.46 8.16 16.52; O128 3.96 7.19 16.84; C129 3.57 12.40 17.14; O130 3.24 13.46 16.84; C131 2.56 9.90 17.91; O132 1.54 9.39 18.13"}}, {"sort": "an attack at a lone pair of the inhibitor's O", "equation": "[CH₃O₃S]* + Ru(tmm)(CO)₃ → [CH₃O₃S]Ru(tmm)(CO)₂* + CO", "outcome": "DFT converged a saddle. On the way in between the inhibitors, the potential found no hump that lay above both its own top of the reaction and a level 1.1 eV under the gas.", "doubts": ["Some of these results are doubtful; see the notes after them."], "values": [{"quantity": "energy of the saddle, from the layer and the gas apart", "eV": {"r²SCAN+rVV10": 1.47, "HSE06-D3(BJ)": 1.39, "optB88-vdW": 1.22, "rev-vdW-DF2": 1.5, "ωB97M-V": 1.28}, "agreement": "The slab's 5 methods with dispersion agree on the sign, and span 0.28 eV, or 19% of r²SCAN+rVV10's value."}, {"quantity": "barrier, from the bound precursor to the saddle", "eV": {"r²SCAN+rVV10": 1.94, "HSE06-D3(BJ)": 1.96, "optB88-vdW": 1.87, "rev-vdW-DF2": 1.91, "ωB97M-V": 1.8}, "agreement": "The slab's 5 methods with dispersion span 0.16 eV, or 8% of r²SCAN+rVV10's value."}, {"quantity": "reaction energy with all the products on the surface, from the layer and the gas apart", "eV": {"r²SCAN+rVV10": 1.17, "HSE06-D3(BJ)": 1.05, "optB88-vdW": 0.93, "rev-vdW-DF2": 1.23, "ωB97M-V": 0.86}, "agreement": "The slab's 5 methods with dispersion agree on the sign, and span 0.37 eV, or 32% of r²SCAN+rVV10's value."}, {"quantity": "reaction energy with its last product in the gas, from the layer and the gas apart", "eV": {"r²SCAN+rVV10": 1.24, "HSE06-D3(BJ)": 1.14, "optB88-vdW": 1.07, "rev-vdW-DF2": 1.26, "ωB97M-V": 0.93}, "agreement": "The slab's 5 methods with dispersion agree on the sign, and span 0.33 eV, or 27% of r²SCAN+rVV10's value."}], "states": [{"state": "the reaction's top", "energy_eV": 1.47, "lengths_Å": {"Ru116–O111": 2.81, "Ru116–C127": 2.83}, "height_of_its_Ru_above_the_undisturbed_layer's_highest_heavy_atom_Å": 1.4, "bonded_neighbours_Å": {"O111": "S109 1.44", "Ru116": "C129 1.88, C131 1.88, C118 2.07, C120 2.13, C117 2.26, C119 2.29", "C127": "O128 1.13"}, "bader_charges_e": {"O111": -1.38, "Ru116": 0.87, "C127": 1.14}, "gap_eV": {"r²SCAN+rVV10": 2.98, "HSE06-D3(BJ)": 3.86}, "dipole_e_Å": -0.5}, {"state": "the products on the surface", "energy_eV": 1.17, "lengths_Å": {"Ru116–O111": 2.33, "Ru116–C127": 4.03}, "height_of_its_Ru_above_the_undisturbed_layer's_highest_heavy_atom_Å": 1.2, "bonded_neighbours_Å": {"O111": "S109 1.45, Ru116 2.33", "Ru116": "C129 1.88, C131 1.88, C118 2.06, C120 2.14, C119 2.26, C117 2.26, O111 2.33", "C127": "O128 1.13"}, "bader_charges_e": {"O111": -1.38, "Ru116": 0.9, "C127": 1.2}, "gap_eV": {"r²SCAN+rVV10": 3.52, "HSE06-D3(BJ)": 4.24}, "dipole_e_Å": -0.77}, {"state": "the surface without what leaves", "energy_eV": 1.24, "lengths_Å": {"Ru116–O111": 2.31}, "height_of_its_Ru_above_the_undisturbed_layer's_highest_heavy_atom_Å": 1.5, "bonded_neighbours_Å": {"O111": "S109 1.45, Ru116 2.31", "Ru116": "C129 1.88, C131 1.88, C118 2.06, C120 2.14, C117 2.25, C119 2.26, O111 2.31"}, "bader_charges_e": {"O111": -1.38, "Ru116": 0.9}, "gap_eV": {"r²SCAN+rVV10": 3.73, "HSE06-D3(BJ)": 4.59}, "dipole_e_Å": -0.52}], "notes_on_the_results": {"doubts": ["Its saddle wasn't followed down to the reactants and the products."]}}], "rates": {"celsius": [150, 250, 350], "gas_pressure_Pa": 10, "log10_collisions_with_a_site_per_second": [4.2, 4.2, 4.1], "the_whole_molecule": {"vibrations": "estimated", "entropy_of_adsorption_J_per_mol_K_at_250_C_and_1_bar": -184, "desorption": {"log10_rate_constant_per_second": {"r²SCAN+rVV10": ["at once", "at once", "at once"], "rev-vdW-DF2": ["at once", "at once", "at once"], "optB88-vdW": [11.2, 12.4, "at once"], "HSE06-D3(BJ)": [12.1, "at once", "at once"], "ωB97M-V": [12.6, "at once", "at once"]}}, "log10_share_of_sites_taken_if_it_did_not_react": {"r²SCAN+rVV10": [-9.0, -9.9, -10.5], "rev-vdW-DF2": [-9.8, -10.5, -11.0], "optB88-vdW": [-7.0, -8.3, -9.1], "HSE06-D3(BJ)": [-7.8, -9.0, -9.7], "ωB97M-V": [-8.4, -9.4, -10.1], "spread": [2.8, 2.2, 1.9]}}, "reactions": [{"equation": "O–H* + Ru(tmm)(CO)₃ → O–Ru(CO)₃(tmm·H)*"}, {"equation": "Ru(tmm)(CO)₃ → Ru(tmm)(CO)₂* + CO", "vibrations": "estimated", "over_its_transition_state_from_the_bound_molecule": {"log10_prefactor_per_second_at_250_C": 13.4, "arrhenius_activation_energy_eV_at_250_C": {"r²SCAN+rVV10": 1.8, "rev-vdW-DF2": 1.82, "optB88-vdW": 1.7, "HSE06-D3(BJ)": 1.81, "ωB97M-V": 1.55}, "log10_rate_constant_per_second": {"r²SCAN+rVV10": [-8.0, -3.9, -1.2], "rev-vdW-DF2": [-8.2, -4.1, -1.3], "optB88-vdW": [-6.9, -3.0, -0.4], "HSE06-D3(BJ)": [-8.1, -4.0, -1.2], "ωB97M-V": [-5.1, -1.6, 0.8], "spread": [3.1, 2.5, 2.1]}}, "log10_reverse_rate_constant_per_second": {"r²SCAN+rVV10": [8.6, 9.1, 9.5], "rev-vdW-DF2": [8.8, 9.2, 9.6], "optB88-vdW": [8.3, 8.9, 9.3], "HSE06-D3(BJ)": [7.9, 8.5, 9.0], "ωB97M-V": [6.9, 7.7, 8.3], "spread": [1.9, 1.5, 1.3]}, "desorption_of_its_by_product": {"log10_prefactor_per_second_at_250_C": 13.8, "arrhenius_activation_energy_eV_at_250_C": {"r²SCAN+rVV10": 0.18, "rev-vdW-DF2": 0.16, "optB88-vdW": 0.27, "HSE06-D3(BJ)": 0.22, "ωB97M-V": 0.2}, "log10_rate_constant_per_second": {"r²SCAN+rVV10": [11.6, 12.0, 12.3], "rev-vdW-DF2": [11.9, 12.3, 12.5], "optB88-vdW": [10.5, 11.2, 11.6], "HSE06-D3(BJ)": [11.1, 11.6, 12.0], "ωB97M-V": [11.3, 11.8, 12.1], "spread": [1.4, 1.1, 0.9]}}, "log10_chance_that_a_colliding_molecule_reacts_before_it_leaves": {"r²SCAN+rVV10": [-21.2, -18.0, -15.7], "rev-vdW-DF2": [-22.2, -18.8, -16.4], "optB88-vdW": [-18.1, -15.5, -13.6], "HSE06-D3(BJ)": [-20.2, -17.2, -15.1], "ωB97M-V": [-17.7, -15.2, -13.4], "spread": [4.5, 3.6, 3.0]}, "log10_rate_per_site_per_second_if_it_were_the_only_reaction": {"r²SCAN+rVV10": [-17.0, -13.8, -11.6], "rev-vdW-DF2": [-18.0, -14.6, -12.3], "optB88-vdW": [-13.9, -11.3, -9.5], "HSE06-D3(BJ)": [-16.0, -13.0, -10.9], "ωB97M-V": [-13.5, -11.0, -9.3], "spread": [4.5, 3.6, 3.0]}}, {"equation": "[CH₃O₃S]* + Ru(tmm)(CO)₃ → [CH₃O₃S]Ru(tmm)(CO)₂* + CO, where the inhibitor's group is in square brackets", "vibrations": "estimated", "over_its_transition_state_from_the_bound_molecule": {"log10_prefactor_per_second_at_250_C": 13.5, "log10_rate_constant_per_second": {"r²SCAN+rVV10": [-9.3, -5.0, -2.0], "rev-vdW-DF2": [-9.0, -4.7, -1.8], "optB88-vdW": [-8.4, -4.2, -1.4], "HSE06-D3(BJ)": [-9.6, -5.2, -2.2], "ωB97M-V": [-7.6, -3.6, -0.9], "spread": [2.0, 1.6, 1.3]}}, "log10_rate_per_site_per_second_if_it_were_the_only_reaction": {"r²SCAN+rVV10": [-18.3, -14.8, -12.5], "rev-vdW-DF2": [-18.8, -15.2, -12.8], "optB88-vdW": [-15.4, -12.5, -10.5], "HSE06-D3(BJ)": [-17.4, -14.1, -11.8], "ωB97M-V": [-16.1, -13.0, -10.9], "spread": [3.4, 2.7, 2.3]}}]}}, "run_times": ["annealing of the layer with the learned potential PET-MAD and D3(BJ) (115 atoms): 359 s on 16 vCPUs (AMD EPYC).", "search for the precursor's poses on the layer with the learned potential PET-MAD and D3(BJ) (132 atoms): 744 s on 16 vCPUs (AMD EPYC).", "search for the precursor's reaction in the layer with the learned potential PET-MAD and D3(BJ), 3 runs (132 atoms): 2,104 to 2,348 s each on 16 vCPUs (AMD EPYC, Intel Xeon).", "r²SCAN+rVV10 relaxation of a molecule in the DFT code, with the learned potential PET-MAD choosing the steps, 2 runs (2 to 17 atoms): 14 to 42 s each on 8 vCPUs (AMD EPYC).", "r²SCAN+rVV10 single point of a molecule in the DFT code, with a search for lower electronic states, 2 runs (2 to 17 atoms): 18 to 45 s each on 8 vCPUs (AMD EPYC).", "r²SCAN+rVV10 relaxation, with the learned potential PET-MAD choosing the steps, 11 runs (115 to 132 atoms): 24 to 495 s each on 16 vCPUs (AMD EPYC, Intel Xeon).", "anneals by molecular dynamics, and relaxations with a learned potential, and not DFT, 5 runs (132 atoms): 140 to 189 s each on one shared H100.", "r²SCAN+rVV10 single point, with a search for lower electronic states, 10 runs (115 to 132 atoms): 70 to 130 s each on 16 vCPUs (AMD EPYC).", "r²SCAN+rVV10 search for a saddle in the DFT code, with the learned potential PET-MAD choosing the steps, 3 runs (132 atoms): 102 to 1,609 s each on 16 vCPUs (AMD EPYC, Intel Xeon).", "rev-vdW-DF2 single point, with a search for lower electronic states (115 atoms): 116 s on 16 vCPUs (Intel Xeon).", "optB88-vdW single point, with a search for lower electronic states (115 atoms): 81 s on 16 vCPUs (Intel Xeon).", "HSE06-D3(BJ) single point, with a search for lower electronic states (115 atoms): 190 s on 16 vCPUs (AMD EPYC).", "ωB97M-V single point, with a search for lower electronic states (115 atoms): 1,704 s on 16 vCPUs (Intel Xeon).", "rev-vdW-DF2 single point of a molecule in the DFT code, with a search for lower electronic states, 2 runs (2 to 17 atoms): 12 to 36 s each on 8 vCPUs (AMD EPYC).", "optB88-vdW single point of a molecule in the DFT code, with a search for lower electronic states, 2 runs (2 to 17 atoms): 10 to 38 s each on 8 vCPUs (AMD EPYC).", "HSE06-D3(BJ) single point of a molecule in the DFT code, with a search for lower electronic states (17 atoms): 16 s on one H200.", "ωB97M-V single point of a molecule in the DFT code, with a search for lower electronic states (17 atoms): 24 s on one H200.", "HSE06-D3(BJ) single point of a molecule in the DFT code, with a search for lower electronic states (2 atoms): 11 s on 8 vCPUs (AMD EPYC).", "ωB97M-V single point of a molecule in the DFT code, with a search for lower electronic states (2 atoms): 28 s on 8 vCPUs (AMD EPYC).", "rev-vdW-DF2 single points on 9 structures in the DFT code, with a search for lower electronic states (132 atoms): 707 s on 16 vCPUs (AMD EPYC).", "optB88-vdW single points on 9 structures in the DFT code, with a search for lower electronic states (132 atoms): 420 s on 16 vCPUs (AMD EPYC).", "HSE06-D3(BJ) single points on 9 structures in the DFT code, with a search for lower electronic states (132 atoms): 1,664 s on 16 vCPUs (AMD EPYC).", "a run of the DFT code that needed more memory (132 atoms): 16,102 s on 16 vCPUs (Intel Xeon).", "ωB97M-V single points on 9 structures in the DFT code, with a search for lower electronic states (132 atoms): 3,832 s on 32 vCPUs (AMD EPYC)."]}